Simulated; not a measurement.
{"formula": "CsCdHSe2", "space_group": "Cmme", "property": "band gap", "method": {"name": "HSE06, without phonons or spin–orbit coupling, but for the values that name the coupling", "program": "dft", "known_error": "In our tests on 150 semiconductors to which it gave 1 to 4 eV, HSE06 missed the measured gap by 0.3 eV on average, and was up to about 1 eV too narrow in ionic ones."}, "notes": ["HSE06's band edges were sought on its k-mesh, at points where the ground state's bands lie at or near their edges, and where its own levels pointed to a narrower gap. So a place that symmetry doesn't fix is usually taken from those bands, and is only rough.", "Coordinates of k are in the reciprocal axes of the conventional cell."], "values": {"band_gap_eV": 2.95, "gap_type": "indirect", "valence_top_at": "near k = (0.31, 0, 0)", "conduction_bottom_at": "Γ", "least_direct_gap_eV": 3.02, "least_direct_gap_at": "Γ", "band_gap_with_spin_orbit_eV": 2.91}, "structure": {"cell": {"a": 6.69, "b": 14.065, "c": 5.688}, "sites": [["Cs", "4g", 0, 0.25, 0.2335], ["Cd", "4a", 0.25, 0, 0], ["H", "4d", 0, 0, 0.5], ["Se", "8m", 0, 0.0931, 0.7171]], "relaxed_in": "r²SCAN+rVV10", "starting_structure": "a calculated one from the Alexandria database"}, "ground_state": {"method": "r²SCAN+rVV10", "program": "dft", "energy_above_hull_meV_per_atom": 57, "band_gap_eV": 2.53, "magnetic_order": "none"}, "notes_on_the_results": {"notes": ["At their nearest, the two edges' k-points lie 0.29 Å⁻¹ apart.", "The gap with spin–orbit coupling is HSE06's, less the 0.04 eV that the coupling takes from the gap in r²SCAN on this structure."]}, "run_times": {"this_property": ["HSE06 single point with band energies (10 atoms, 36 k-points, bands at 5 k-points): 12 s on 16 vCPUs (Intel Xeon).", "r²SCAN single point, 2 runs (10 atoms): 9 s (36 k-points) and 18 s (160 k-points) on 4 vCPUs (Intel Xeon).", "r²SCAN single point with band energies, 3 runs (10 atoms, 36 k-points): from 12 s (bands at 10 k-points) to 35 s (bands at 64 k-points) on 4 vCPUs (Intel Xeon), summing to 62 s.", "r²SCAN+SOC single point with band energies (10 atoms, 36 k-points, with a search for the band edges over many further k-points): 11 s on 16 vCPUs (Intel Xeon).", "Together these used 12 vCPU-minutes.", "Of these, the runs added for a study of the band edges with spin–orbit coupling (methods run: r²SCAN, r²SCAN+SOC) used 8.9 vCPU-minutes.", "A calculation may also rest on runs that weren't added for it."]}}